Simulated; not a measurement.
{"formula": "Mg2PdCu", "space_group": "P4/mmm", "property": "relaxed structure and formation energy", "method": {"name": "r²SCAN", "program": "dft", "known_error": "On alloys and other crystals with few anions or none in our tests, it missed measured formation enthalpies by 0.05 eV per atom and volumes by 1.5% on average. Its competing phases and elements may have used any of our builds. Put on one zero, their energies agreed within 0.13 meV per atom in nine of ten, but about one magnetic run in fifty ended in another state."}, "notes": ["A learned potential took the relaxation's first steps, and DFT finished it. No distortion of lower symmetry was looked for, except any that an order of spins or orbitals brings, so the crystal may be unstable against one.", "The hull is built from a list of measured and predicted phases of these elements, in the same method. Most of those were relaxed by a learned potential and then loosely by DFT, which in a few left the potential's cell as it was.", "In our tests the cohesive energies of 22 transition metals missed by 0.4 eV per atom on average, and a compound carries its elements' errors in proportion.", "The states at the Fermi level are averaged over about 0.1 eV.", "The formation energy is relative to hcp Mg, fcc Pd (ferromagnetic in r²SCAN, unlike the real metal; the moments lower that metal by about 10 meV per Pd atom) and fcc Cu."], "values": {"formation_energy_eV_per_atom": -0.389, "energy_above_hull_meV_per_atom": 36, "cohesive_energy_eV_per_atom": 3.24, "band_gap_eV": 0.0, "states_at_fermi_level_per_eV_per_atom": 0.34, "unenhanced_sommerfeld_coefficient_mJ_per_K2_per_mol_of_atoms": 0.8, "density_g_per_cm3": 5.85, "volume_Å3_per_atom": 15.51, "magnetic_order": "none", "dimensions_of_bonding": 3, "is_polar": false, "nearest_neighbours_Å": {"Mg–Cu": 2.72, "Mg–Pd": 2.72}, "neighbours": {"Mg": "4 Pd at 2.72 Å, 4 Cu at 2.72 Å and 6 Mg (4 at 3.14 and 2 at 3.15 Å)", "Pd": "8 Mg at 2.72 Å, 4 Cu at 3.14 Å and 2 Pd at 3.15 Å", "Cu": "8 Mg at 2.72 Å, 4 Pd at 3.14 Å and 2 Cu at 3.15 Å"}, "lowest_mixture_of_other_formulas": [{"formula": "MgCu2", "space_group": "Fd-3m", "share_of_atoms": 0.375, "formation_energy_eV_per_atom": -0.126, "structure_is_from": "the Materials Project"}, {"formula": "Mg2Pd", "space_group": "Fd-3m", "share_of_atoms": 0.375, "formation_energy_eV_per_atom": -0.528, "structure_is_from": "the Materials Project"}, {"formula": "MgPd", "space_group": "Pm-3m", "share_of_atoms": 0.25, "formation_energy_eV_per_atom": -0.717, "structure_is_from": "the Materials Project"}], "energy_above_that_mixture_meV_per_atom": 36}, "structure": {"cell": {"a": 4.438, "c": 3.15}, "sites": [["Mg", "2e", 0, 0.5, 0.5], ["Pd", "1a", 0, 0, 0], ["Cu", "1c", 0.5, 0.5, 0]], "relaxed_in": "r²SCAN", "before_relaxation": {"source": "a calculated one from the Alexandria database", "space_group": "P4/mmm", "cell": {"a": 4.557, "c": 3.076}, "sites": [["Mg", "2e", 0, 0.5, 0.5], ["Pd", "1a", 0, 0, 0], ["Cu", "1c", 0.5, 0.5, 0]]}}, "notes_on_the_results": {"notes": ["Another structure of this formula, one from Alexandria in space group Fm-3m, lies 1 meV per atom below the crystal, which counts as a tie, and has nearly the same volume.", "No lower state came from starting with parallel or opposed spins."]}, "run_times": {"relaxation_and_ground_state": ["The learned potential PET-MAD, first guess at the structure, which DFT may not use (4 atoms): 10 s on 4 vCPUs (AMD EPYC).", "r²SCAN single point, 10 runs: from 5 s (4 atoms, 504 k-points, light settings) to 26 s (8 atoms, 256 k-points, spin-polarised, light settings) on 4 vCPUs (Intel Xeon), summing to 2.0 min.", "r²SCAN relaxation (4 atoms, 588 k-points, 4 steps): 9 s on 4 vCPUs (Intel Xeon).", "r²SCAN relaxation (4 atoms, 3,328 k-points, 7 steps): 7 s on 16 vCPUs (AMD EPYC).", "r²SCAN single point with band energies (4 atoms, 686 k-points, bands at 328 k-points): 13 s on 4 vCPUs (Intel Xeon).", "Together these used 12 vCPU-minutes."]}}